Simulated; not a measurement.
{"formula": "Hf2CuAl", "space_group": "Amm2", "property": "orbital make-up of the electronic states", "method": {"name": "r²SCAN, with Löwdin's projections of the states", "program": "our DFT code", "known_error": "In our tests on 61 crystals, our DFT code and VASP agreed within 0.05 eV on a centre and 1 point on a share nine times in ten, but another choice of orbitals often changes a share by 10 to 60% of itself, and typically moves a centre by 0.1 eV, or by 0.3 for an early metal's d and 0.7 for a metal's p."}, "notes": ["Our DFT code projects the states on free atoms' orbitals, made orthogonal by Löwdin's method, and our own script averages over energy, so counts and shares are approximate.", "A shell's centre is the mean energy of the middle 80% of its filled states, over all its element's atoms, and its marks are the means around their 10% and 90% points. Its count includes its share of the bonds, so a formally empty shell has one too.", "Energies are from the Fermi level, and states are counted down to −12 eV, or −17 for Hf 5d and Al 3p. A shell may have gaps between its marks, so its centre is a mean and needn't be a level. Weight in a distant band can pull a mark far out, and the centre too.", "Densities of states are of both spins, and are converged to about 5%, except beside narrow peaks and in dips. Those at the Fermi level are averaged over about 0.1 eV, so beside a steep edge they take in its tail.", "The rest of the states lies in shells that aren't named, such as most elements' outer s, or in no orbital, as between the atoms. Most metals' empty p shells aren't projected on, so their neighbours' counts and shares take in part of that weight.", "These states are calculated without spin–orbit coupling, which would split Hf 5d."], "values": {"filled_shells": {"Hf 5d": {"electrons_per_atom": 3.1, "centre_eV": -1.76, "lower_mark_eV": -4.6, "upper_mark_eV": -0.2}, "Cu 3d": {"electrons_per_atom": 9.6, "centre_eV": -3.45, "lower_mark_eV": -4.0, "upper_mark_eV": -2.5}, "Al 3p": {"electrons_per_atom": 2.5, "centre_eV": -2.61, "lower_mark_eV": -5.8, "upper_mark_eV": -0.5}}, "states_at_the_fermi_level_per_eV_per_atom": 0.86, "mean_states_per_eV_per_atom_in_ranges_from_the_fermi_level": {"−1.5 to 0 eV": 0.83, "−0.3 to 0 eV": 1.06, "0 to 0.3 eV": 0.78, "0 to 1.5 eV": 0.57}, "shares_at_the_fermi_level_percent": {"Hf 5d": 72, "Al 3p": 10, "Cu 3d": 6, "the rest": 13}, "states_at_the_fermi_level_per_eV_per_atom_of_its_element": {"Hf 5d": 1.23, "Cu 3d": 0.21, "Al 3p": 0.33}}, "structure": {"cell": {"a": 4.101, "b": 3.293, "c": 10.653}, "sites": [["Hf", "2a", 0, 0, 0], ["Hf", "2b", 0.5, 0, 0.3266], ["Cu", "2a", 0, 0, 0.7337], ["Al", "2b", 0.5, 0, 0.5994]], "relaxed_in": "r²SCAN", "starting_structure": "a calculated one from the Alexandria database"}, "ground_state": {"method": "r²SCAN", "program": "our DFT code", "energy_above_hull_meV_per_atom": 79, "magnetic_order": "none"}, "notes_on_the_results": {"notes": ["Within 1.5 eV of the Fermi level the density of states, per eV and atom and averaged over about 0.1 eV, is highest (1.15) at −0.20 eV. It stays above half of that from −1.78 to +0.58 eV, which reaches beyond those 1.5 eV. Within 1.5 eV of the Fermi level it is lowest (0.33) at the upper end of that range."]}, "run_times": {"this_property": ["Our DFT code, r²SCAN single point with density of states (4 atoms, 1,089 k-points, 7,056-point k-mesh for the density of states): 27 s on 16 vCPUs (AMD EPYC)."]}}